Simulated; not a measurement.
{"formula": "Zr2AsP", "space_group": "P6_3/mmc", "property": "relaxed structure and formation energy", "method": {"name": "r²SCAN", "program": "dft", "known_error": "On compounds other than oxides and halides in our tests, it missed measured formation enthalpies by 0.06 eV per atom and volumes by 1.6% on average. Its competing phases and elements may have used any of our builds. Put on one zero, their energies agreed within 0.13 meV per atom in nine of ten, but about one magnetic run in fifty ended in another state."}, "notes": ["A learned potential took the relaxation's first steps, and DFT finished it. No distortion of lower symmetry was looked for, except any that an order of spins or orbitals brings, so the crystal may be unstable against one.", "The hull is built from a list of measured and predicted phases of these elements, in the same method. Most of those were relaxed by a learned potential and then loosely by DFT, which in a few left the potential's cell as it was.", "In our tests the cohesive energies of 22 transition metals missed by 0.4 eV per atom on average, and a compound carries its elements' errors in proportion.", "The states at the Fermi level are averaged over about 0.1 eV.", "Our list of phases has no other structure of this formula, so none was compared."], "values": {"formation_energy_eV_per_atom": -1.5, "energy_above_hull_meV_per_atom": 0, "cohesive_energy_eV_per_atom": 5.91, "band_gap_eV": 0.0, "states_at_fermi_level_per_eV_per_atom": 0.27, "unenhanced_sommerfeld_coefficient_mJ_per_K2_per_mol_of_atoms": 0.64, "density_g_per_cm3": 6.15, "volume_Å3_per_atom": 19.46, "magnetic_order": "none", "dimensions_of_bonding": 3, "is_polar": false, "nearest_neighbours_Å": {"Zr–P": 2.6, "Zr–As": 2.79}, "neighbours": {"Zr": "3 P at 2.60 Å, 3 As at 2.79 Å and 10 Zr (1 at 3.52, 3 at 3.58 and 6 at 3.76 Å) [ZrP₃As₃ octahedron, angles 85 to 93°]", "As": "6 Zr at 2.79 Å", "P": "6 Zr at 2.60 Å"}, "lowest_mixture_of_other_formulas": [{"formula": "Zr4As3P", "space_group": "P-3m1", "share_of_atoms": 0.667, "formation_energy_eV_per_atom": -1.415, "structure_is_from": "OQMD"}, {"formula": "ZrP", "space_group": "P6_3/mmc", "share_of_atoms": 0.333, "formation_energy_eV_per_atom": -1.557, "structure_is_from": "the Materials Project"}], "energy_above_that_mixture_meV_per_atom": -37}, "structure": {"cell": {"a": 3.757, "c": 12.734}, "sites": [["Zr", "4f", "1/3", "2/3", 0.6119], ["As", "2c", "1/3", "2/3", 0.25], ["P", "2a", 0, 0, 0]], "relaxed_in": "r²SCAN", "before_relaxation": {"source": "a calculated one from the Alexandria database", "space_group": "P6_3/mmc", "cell": {"a": 3.76, "c": 12.812}, "sites": [["Zr", "4f", "1/3", "2/3", 0.6113], ["As", "2c", "1/3", "2/3", 0.25], ["P", "2a", 0, 0, 0]]}}, "notes_on_the_results": {"notes": ["Through its 3 As and 3 P, Zr shares a face with 1 Zr, edges with 9 Zr, and corners with 9 Zr (Zr–As/P–Zr 134 to 180°).", "The formation energy is relative to ω-Zr (lower in r²SCAN than its usual form), black As (not its usual form) and black P (measured enthalpies usually start from red P or else from white P, which lies higher).", "The relaxed crystal is itself among the listed phases, one built by analogy with a form of Zr₂SbP.", "No lower state came from starting with parallel spins.", "Its electrons could fill whole bands, but these overlap the next by at least 1.00 eV."]}, "run_times": {"relaxation_and_ground_state": ["The learned potential PET-MAD, first guess at the structure, which DFT may not use (8 atoms): 15 s on 4 vCPUs (AMD EPYC).", "r²SCAN single point, 5 runs (8 atoms): from 6 s (300 k-points, light settings) to 12 s (676 k-points) on 4 vCPUs (AMD EPYC), summing to 46 s.", "r²SCAN relaxation (8 atoms, 300 k-points, 5 steps): 14 s on 4 vCPUs (AMD EPYC).", "r²SCAN single point with band energies (8 atoms, 363 k-points, bands at 144 k-points): 17 s on 4 vCPUs (AMD EPYC).", "Together these used 6.1 vCPU-minutes."]}}